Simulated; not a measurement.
{"formula": "BN", "space_group": "P6_3mc", "property": "point defect", "of": {"defect": "N on B's site"}, "method": {"name": "HSE06 supercell at one k-point, with the atoms held where r²SCAN left them after a search in PBEsol, and corrected for its size", "program": "VASP 6.6.1, with our DFT code for the band gap and the permittivities, and pydefect 0.10.1 for the correction"}, "notes": ["Charges from +2 to −2 were calculated, in a supercell of 128 atoms whose images lie 9.8 Å apart. There, at one mean-value k-point, away from Γ, VASP relaxed 19 defect structures with PBEsol, and then, with r²SCAN, the best at each charge that the defect held. A relaxation stops, often at its first step in the second functional, once it is predicted to gain under 4 meV more in the first or 8 meV in the second, and that gain is counted. One that runs out of steps may have up to 50 meV left. The size correction (after Kumagai and Oba) uses a static permittivity of 6.7 to 7.2 by axis.", "Only the nearest neighbours are listed, so longer bonds may be left out.", "The remaining notes are on the crystal's structure and ground state.", "The gap in r²SCAN is typically 20 to 30% too narrow, by our tests."], "caution": "Some of these results are doubtful; see the notes after them.", "structure": {"cell": {"a": 2.544, "c": 4.208}, "sites": [["B", "2b", "1/3", "2/3", 0], ["N", "2b", "1/3", "2/3", 0.3746]], "relaxed_in": "r²SCAN", "starting_structure": "a calculated one from the Materials Project"}, "values": {"host_band_gap_eV": 6.53, "stable_charges": [2, 1, 0, -1, -2], "transition_levels": [{"charges": "+2/+1", "above_valence_band_eV": 1.27, "below_conduction_band_eV": 5.26}, {"charges": "+1/0", "above_valence_band_eV": 2.53, "below_conduction_band_eV": 4.01}, {"charges": "0/-1", "above_valence_band_eV": 4.68, "below_conduction_band_eV": 1.86}, {"charges": "-1/-2", "above_valence_band_eV": 5.02, "below_conduction_band_eV": 1.51}]}, "ground_state": {"method": "r²SCAN", "program": "our DFT code", "energy_above_hull_meV_per_atom": 78, "magnetic_order": "none"}, "notes_on_the_results": {"notes": ["VASP then ran HSE06 on five of the defect's structures and on the perfect cell, with the atoms held. Those are the states that were stable in r²SCAN or might become so, and the hybrid hasn't tested any other charge. The valence-band top is the perfect cell's highest level, moved by r²SCAN's step from its k-point to the true top, and the gap of 6.5 eV is HSE06's by our DFT code.", "As the Fermi level rises through the gap, the defect's charge goes from +2 to +1, then 0, then −1, then −2. (+2/+1) lies 1.27 eV above the valence-band top and 5.26 eV below the conduction-band bottom. (+1/0) lies 2.53 eV above the valence-band top and 4.01 eV below the conduction-band bottom. (0/−1) lies 4.68 eV above the valence-band top and 1.86 eV below the conduction-band bottom. (−1/−2) lies 5.02 eV above the valence-band top and 1.51 eV below the conduction-band bottom.", "Counting from the valence-band top, the study from r²SCAN's energies, in the same gap, has (+2/+1) at 1.32 eV; (+1/0) at 2.75 eV; (0/−1) at 4.53 eV; (−1/−2) at 5.10 eV.", "At a charge of +2, it has 4 N at 1.50 to 1.54 Å, where B had 4 N at 1.56 Å. At a charge of +1, with one unpaired electron and 80% of the atoms' spin on two N, it has 3 N at 1.46 Å, where B had 4 N at 1.56 Å (of which 1 N is now 2.04 Å away). At a charge of 0, it has 3 N at 1.44 Å, where B had 4 N at 1.56 Å (of which 1 N is now 2.28 Å away), and lies 0.4 Å off the site. At a charge of −1, with one unpaired electron and 78% of the atoms' spin on two N, it has 2 N at 1.43 to 1.46 Å, where B had 4 N at 1.56 Å (of which 2 N are now 1.91 to 2.37 Å away), and lies 0.6 Å off the site. At a charge of −2, it has 2 N at 1.47 to 1.52 Å, where B had 4 N at 1.56 Å (of which 2 N are now 2.07 to 2.35 Å away), and lies 0.5 Å off the site.", "HSE06 often makes so wide a gap too narrow, by a few tenths of an eV or, in the widest, by over 2 eV, so levels may lie further from one edge or both than is given, and one just inside the true gap may be missed.", "The remaining notes are on the crystal's structure and ground state.", "The crystal lies 78 meV per atom above another structure of this formula, a measured one (COD 9008997) in space group P6_3/mmc, whose strongest bonds, judged by their lengths, form layers."], "on_the_method": {"known_error": "This sort of defect wasn't checked systematically, but donors' levels deeper than 0.1 eV were 0.3 eV from measured ones on average, and anion vacancies' 0.5 eV."}}, "run_times": {"this_property": ["Our DFT code, r²SCAN single point (4 atoms, 486 k-points): 4 s on 4 vCPUs (AMD EPYC).", "Our DFT code, HSE06 single point with band energies, 2 runs (4 atoms, 320 k-points, bands at 1 k-point): 5 to 6 s each on 16 vCPUs (AMD EPYC).", "Our DFT code, r²SCAN single point with band energies (4 atoms, 1,008 k-points, bands at 4 k-points): 5 s on 4 vCPUs (AMD EPYC).", "Our DFT code, r²SCAN DFPT Γ-point phonons, permittivity and Born charges with their ground state (4 atoms, 486 k-points, further k-points of its own for the field's response): 9 s on 4 vCPUs (AMD EPYC).", "pydefect, finite-size charge corrections, 22 runs: 2 to 4 s each on 4 vCPUs (AMD EPYC), summing to 54 s.", "Its runs, timed or not, include those on the perfect crystal, and the semilocal search for the defect's structures."]}}